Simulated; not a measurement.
{"formula": "Ca2GeS4", "space_group": "Ama2", "property": "relaxed structure and formation energy", "method": {"name": "r²SCAN", "program": "dft", "known_error": "On compounds other than oxides and halides in our tests, it missed measured formation enthalpies by 0.06 eV per atom and volumes by 1.6% on average. Its competing phases and elements may have used any of our builds. Put on one zero, their energies agreed within 0.13 meV per atom in nine of ten, but about one magnetic run in fifty ended in another state."}, "notes": ["A learned potential took the relaxation's first steps, and DFT finished it. No distortion of lower symmetry was looked for, except any that an order of spins or orbitals brings, so the crystal may be unstable against one.", "The hull is built from a list of measured and predicted phases of these elements, in the same method. Most of those were relaxed by a learned potential and then loosely by DFT, which in a few left the potential's cell as it was.", "A label such as Ca1 counts that element's sites, in the structure's order.", "The formation energy is relative to fcc Ca, diamond Ge and orthorhombic S₈.", "The gap in r²SCAN is typically 20 to 30% too narrow, by our tests."], "values": {"formation_energy_eV_per_atom": -1.569, "energy_above_hull_meV_per_atom": 40, "cohesive_energy_eV_per_atom": 4.41, "band_gap_eV": 2.9, "gap_is_direct": true, "least_direct_gap_eV": 2.9, "density_g_per_cm3": 2.87, "volume_Å3_per_atom": 23.26, "magnetic_order": "none", "dimensions_of_bonding": 3, "is_polar": true, "nearest_neighbours_Å": {"Ge–S": 2.21, "Ca–S": 2.72}, "neighbours": {"Ca1": "8 S (6 at 2.82 to 2.98 and 2 at 3.35 Å) [CaS₈ triangular dodecahedron]", "Ca2": "7 S at 2.72 to 3.31 Å [1 more S at 3.93 Å]", "Ge": "4 S (2 at 2.21, 1 at 2.22 and 1 at 2.24 Å) [GeS₄ tetrahedron, angles 106 to 114°]", "S1": "1 Ge at 2.24 Å and 3 Ca (1 at 2.72 and 2 at 2.82 Å)", "S2": "1 Ge at 2.22 Å and 4 Ca (1 at 2.94, 2 at 2.98 and 1 at 3.12 Å)", "S3": "1 Ge at 2.21 Å and 4 Ca (2 at 2.84 to 2.95 and 2 at 3.31 to 3.35 Å)"}, "shortest_distances_of_other_pairs_Å": {"Ca–Ge": 3.44, "Ca–Ca": 3.91}, "lowest_mixture_of_other_formulas": [{"formula": "CaS", "space_group": "Fm-3m", "share_of_atoms": 0.571, "formation_energy_eV_per_atom": -2.461, "structure_is_from": "the Materials Project"}, {"formula": "GeS2", "space_group": "P2_1/c", "share_of_atoms": 0.429, "formation_energy_eV_per_atom": -0.402, "structure_is_from": "the Materials Project"}], "energy_above_that_mixture_meV_per_atom": 10}, "measured": ["Measured on Ca2GeS4 (orthorhombic, Pnma): density 2.66 g/cm³ (calculated from X-ray cell).", "Measured on Ca2GeS4 (orthorhombic, Pnma): density 2.58 g/cm³."], "structure": {"cell": {"a": 9.551, "b": 9.92, "c": 6.875}, "sites": [["Ca", "4a", 0, 0, 0], ["Ca", "4b", 0.25, 0.1893, 0.4501], ["Ge", "4b", 0.25, 0.2717, 0.9642], ["S", "4b", 0.25, 0.0736, 0.809], ["S", "4b", 0.25, 0.4321, 0.7389], ["S", "8c", 0.0621, 0.2716, 0.152]], "relaxed_in": "r²SCAN", "before_relaxation": {"source": "a calculated one from the Open Quantum Materials Database", "space_group": "Ama2", "cell": {"a": 9.59, "b": 9.957, "c": 6.883}, "sites": [["Ca", "4a", 0, 0, 0], ["Ca", "4b", 0.25, 0.1897, 0.4497], ["Ge", "4b", 0.25, 0.2736, 0.9655], ["S", "4b", 0.25, 0.0746, 0.8095], ["S", "4b", 0.25, 0.4338, 0.7372], ["S", "8c", 0.0615, 0.272, 0.1549]]}}, "notes_on_the_results": {"notes": ["Through its 8 S, Ca1 shares faces with 2 Ca, edges with 6 Ca and 2 Ge, and corners with 4 Ca and 4 Ge. Through its 7 S, Ca2 shares faces with 2 Ca, edges with 4 Ca and 2 Ge, and corners with 6 Ca and 3 Ge. Through its 4 S, Ge shares edges with 4 Ca, and corners with 7 Ca.", "The crystal lies 40 meV per atom above another structure of this formula, one from the Materials Project in space group Pnma. That structure has a formation energy of −1.609 eV per atom and 25.3 Å³ per atom, and is listed with 28 atoms in its primitive cell. On its own mesh of k-points, that structure's gap is 3.0 eV in r²SCAN. The Materials Project or the COD lists a sample in that space group.", "No moments survive from a start with parallel spins.", "The band gap is direct, at the zone-boundary point k = (0, 1, 0). Here k is in the reciprocal axes of the conventional cell."]}, "run_times": {"relaxation_and_ground_state": ["The learned potential PET-MAD, first guess at the structure, which DFT may not use (14 atoms): 12 s on 4 vCPUs (AMD EPYC).", "r²SCAN single point, 2 runs (14 atoms): 21 s (32 k-points, spin-polarised) and 37 s (144 k-points) on 4 vCPUs (AMD EPYC).", "r²SCAN relaxation (14 atoms, 32 k-points, 5 steps): 19 s on 4 vCPUs (AMD EPYC).", "r²SCAN single point with band energies (14 atoms, 32 k-points, bands at 56 k-points): 10 s on 16 vCPUs (AMD EPYC).", "r²SCAN single point with band energies (14 atoms, 32 k-points, bands at 4 k-points): 11 s on 4 vCPUs (AMD EPYC).", "Together these used 9.3 vCPU-minutes."]}}